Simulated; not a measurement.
{"material": "amorphous La₀.₆Hf₀.₄O₁.₄₆N₀.₁₆ on 4H-SiC", "family": "amorphous insulators on GaN and silicon carbide", "design": {"channel": "4H-SiC", "host": "La", "guest": "Hf", "share": 0.4, "nitrogen": 0.1}, "what": "one periodic stack of amorphous La₀.₆Hf₀.₄O₁.₄₆N₀.₁₆ and 4H-SiC(0001), with two interfaces", "formula": "Hf14La21C120H24N7O61Si120", "method": "Quenched from the melt with the learned potential PET-MAD, and partly relaxed in r²SCAN with the channel's inner planes held. The barriers use this stack's line-up, HSE06 edges for the channel, and dielectric-dependent PBE0 edges for the vibrating glass. The channel is two mirrored halves, whose backs are capped with hydrogen and face each other across a gap.", "check_against_measurements": {"summary": "Barriers for holes were compared with 18 photoemission values from three groups, mostly of simple oxides on GaN. A change of insulator within one group's values was 0.63 eV off, against 1.03 eV for predicting no change, but among the metal oxides alone it was hardly better than predicting no change. Barriers for electrons failed the same check (1.6 eV off, no better than no change), and oxynitrides, the interface's own dipole and the other properties are unchecked.", "properties": {"barrier for holes": {"bar": "missed, with an error in a change of 0.63 eV, where 0.5 was allowed and predicting no change gives 1.03", "least_change_taken_as_resolved": "0.65 eV"}}, "failed": {"barrier for electrons": "an error in a change of 1.63 eV, against a bar of 0.50 and 1.60 for predicting no change"}}, "known_limit": "Against 12 measured cases on GaN and SiC, ten of this method's conduction edges were within about 0.8 eV, as often high as low. MgO's was about 3 eV too low, and that of an oxide of Al and Ti 1.5 eV too high. So a change in the barrier for electrons between insulators was no better than predicting none.", "caveats": ["By our own rule, a cell is partly crystallised if its cations' strongest Bragg peak is over half a perfect crystal's. Glassy ones have 0.15 to 0.4 of it, and some lie between.", "The hybrid's gaps of these glasses can miss those of real films by about 2 eV either way. Silica's is 9.9 eV against a measured 8.9 (Afanas'ev and Stesmans, 2000), and MgO's barriers on GaN are 2.3 eV for holes and 0.1 for electrons, against a measured 1.2 and 2.8 (Supardan and colleagues, 2019)."], "quench_ps": 13.8, "partly_crystallised": false, "strongest_bragg_peak_of_the_cations": 0.435, "barriers_ev": {"electrons": -0.001, "holes": 1.442}, "r2scan_gap_at_one_k_point_ev": 1.342, "largest_force_left_ev_angstrom": 0.086, "structure_from_learned_potential": {"lattice_angstrom": [[9.228, 5.328, 0.0], [-9.228, 5.328, 0.0], [0.0, 0.0, 45.444]], "sites_fractional": [["Si", 0.9963, 0.498, 0.6035], ["Si", 0.1644, 0.8327, 0.6061], ["Si", 0.9996, 0.0038, 0.6014], ["Si", 0.1644, 0.3324, 0.6043], ["Si", 0.3315, 0.6663, 0.6046], ["Si", 0.3311, 0.1642, 0.6061], ["Si", 0.4962, 0.4998, 0.6044], ["Si", 0.6686, 0.8321, 0.6025], ["Si", 0.4961, 0.9959, 0.6051], ["Si", 0.6653, 0.334, 0.6014], ["Si", 0.829, 0.6606, 0.6007], ["Si", 0.8336, 0.1645, 0.601], ["C", 0.1649, 0.667, 0.5907], ["C", 0.3311, 0.9975, 0.591], ["C", 0.1679, 0.1688, 0.5895], ["C", 0.3302, 0.4994, 0.5904], ["C", 0.4991, 0.8321, 0.5903], ["C", 0.4968, 0.3325, 0.5899], ["C", 0.6634, 0.6635, 0.5887], ["C", 0.8321, 0.9987, 0.5877], ["C", 0.6634, 0.1637, 0.59], ["C", 0.8325, 0.4974, 0.5877], ["C", 0.9986, 0.8328, 0.5902], ["C", 0.0, 0.3333, 0.5892], ["Si", 0.1667, 0.6673, 0.5485], ["Si", 0.3328, 0.9994, 0.5487], ["Si", 0.1676, 0.1677, 0.548], ["Si", 0.3326, 0.4997, 0.5483], ["Si", 0.4993, 0.8331, 0.5482], ["Si", 0.4988, 0.3331, 0.5482], ["Si", 0.6655, 0.6657, 0.5474], ["Si", 0.8331, 0.9996, 0.5469], ["Si", 0.6653, 0.1656, 0.5478], ["Si", 0.8333, 0.4994, 0.5469], ["Si", 0.0005, 0.8335, 0.548], ["Si", 0.0007, 0.3337, 0.5477], ["C", 0.1667, 0.5, 0.5339], ["C", 0.3333, 0.8333, 0.5339], ["C", 0.1667, 1.0, 0.5339], ["C", 0.3333, 0.3333, 0.5339], ["C", 0.5, 0.6667, 0.5339], ["C", 0.5, 0.1667, 0.5339], ["C", 0.6667, 0.5, 0.5339], ["C", 0.8333, 0.8333, 0.5339], ["C", 0.6667, 1.0, 0.5339], ["C", 0.8333, 0.3333, 0.5339], ["C", 0.0, 0.6667, 0.5339], ["C", 0.0, 0.1667, 0.5339], ["Si", 0.1667, 0.5, 0.4922], ["Si", 0.3333, 0.8333, 0.4922], ["Si", 0.1667, 1.0, 0.4922], ["Si", 0.3333, 0.3333, 0.4922], ["Si", 0.5, 0.6667, 0.4922], ["Si", 0.5, 0.1667, 0.4922], ["Si", 0.6667, 0.5, 0.4922], ["Si", 0.8333, 0.8333, 0.4922], ["Si", 0.6667, 1.0, 0.4922], ["Si", 0.8333, 0.3333, 0.4922], ["Si", 0.0, 0.6667, 0.4922], ["Si", 0.0, 0.1667, 0.4922], ["C", 0.1667, 0.6667, 0.4783], ["C", 0.3333, 0.0, 0.4783], ["C", 0.1667, 0.1667, 0.4783], ["C", 0.3333, 0.5, 0.4783], ["C", 0.5, 0.8333, 0.4783], ["C", 0.5, 0.3333, 0.4783], ["C", 0.6667, 0.6667, 0.4783], ["C", 0.8333, 0.0, 0.4783], ["C", 0.6667, 0.1667, 0.4783], ["C", 0.8333, 0.5, 0.4783], ["C", 0.0, 0.8333, 0.4783], ["C", 0.0, 0.3333, 0.4783], ["Si", 0.1667, 0.6667, 0.4368], ["Si", 0.3333, 0.0, 0.4368], ["Si", 0.1667, 0.1667, 0.4368], ["Si", 0.3333, 0.5, 0.4368], ["Si", 0.5, 0.8333, 0.4368], ["Si", 0.5, 0.3333, 0.4368], ["Si", 0.6667, 0.6667, 0.4368], ["Si", 0.8333, 0.0, 0.4368], ["Si", 0.6667, 0.1667, 0.4368], ["Si", 0.8333, 0.5, 0.4368], ["Si", 0.0, 0.8333, 0.4368], ["Si", 0.0, 0.3333, 0.4368], ["C", 1.0, 0.5, 0.4231], ["C", 0.1667, 0.8333, 0.4231], ["C", 0.0, 0.0, 0.4231], ["C", 0.1667, 0.3333, 0.4231], ["C", 0.3333, 0.6667, 0.4231], ["C", 0.3333, 0.1667, 0.4231], ["C", 0.5, 0.5, 0.4231], ["C", 0.6667, 0.8333, 0.4231], ["C", 0.5, 1.0, 0.4231], ["C", 0.6667, 0.3333, 0.4231], ["C", 0.8333, 0.6667, 0.4231], ["C", 0.8333, 0.1667, 0.4231], ["Si", 1.0, 0.5, 0.3814], ["Si", 0.1667, 0.8333, 0.3814], ["Si", 0.0, 0.0, 0.3814], ["Si", 0.1667, 0.3333, 0.3814], ["Si", 0.3333, 0.6667, 0.3814], ["Si", 0.3333, 0.1667, 0.3814], ["Si", 0.5, 0.5, 0.3814], ["Si", 0.6667, 0.8333, 0.3814], ["Si", 0.5, 1.0, 0.3814], ["Si", 0.6667, 0.3333, 0.3814], ["Si", 0.8333, 0.6667, 0.3814], ["Si", 0.8333, 0.1667, 0.3814], ["C", 0.1667, 0.6667, 0.3675], ["C", 0.3333, 0.0, 0.3675], ["C", 0.1667, 0.1667, 0.3675], ["C", 0.3333, 0.5, 0.3675], ["C", 0.5, 0.8333, 0.3675], ["C", 0.5, 0.3333, 0.3675], ["C", 0.6667, 0.6667, 0.3675], ["C", 0.8333, 0.0, 0.3675], ["C", 0.6667, 0.1667, 0.3675], ["C", 0.8333, 0.5, 0.3675], ["C", 0.0, 0.8333, 0.3675], ["C", 0.0, 0.3333, 0.3675], ["H", 0.1667, 0.6667, 0.344], ["H", 0.3333, 0.0, 0.344], ["H", 0.1667, 0.1667, 0.344], ["H", 0.3333, 0.5, 0.344], ["H", 0.5, 0.8333, 0.344], ["H", 0.5, 0.3333, 0.344], ["H", 0.6667, 0.6667, 0.344], ["H", 0.8333, 0.0, 0.344], ["H", 0.6667, 0.1667, 0.344], ["H", 0.8333, 0.5, 0.344], ["H", 0.0, 0.8333, 0.344], ["H", 0.0, 0.3333, 0.344], ["Si", 0.9977, 0.5007, 0.9987], ["Si", 0.1676, 0.8334, 0.0044], ["Si", 0.0013, 0.9983, 0.001], ["Si", 0.1606, 0.3275, 0.9995], ["Si", 0.3352, 0.6703, 0.9988], ["Si", 0.3319, 0.1693, 0.9999], ["Si", 0.5012, 0.5028, 0.9999], ["Si", 0.6684, 0.8358, 0.9965], ["Si", 0.5037, 0.0041, 0.998], ["Si", 0.6612, 0.334, 0.9995], ["Si", 0.8312, 0.6657, 0.9999], ["Si", 0.8325, 0.1693, 0.9993], ["C", 0.1668, 0.6652, 0.014], ["C", 0.3358, 0.0031, 0.0134], ["C", 0.1656, 0.1657, 0.0145], ["C", 0.331, 0.4995, 0.0124], ["C", 0.5017, 0.836, 0.0126], ["C", 0.4977, 0.3352, 0.0143], ["C", 0.6667, 0.6692, 0.0135], ["C", 0.8338, 0.0014, 0.0129], ["C", 0.6662, 0.1693, 0.0135], ["C", 0.8312, 0.4994, 0.0133], ["C", 0.9982, 0.8308, 0.0149], ["C", 0.9986, 0.335, 0.0137], ["Si", 0.1668, 0.6662, 0.0556], ["Si", 0.3341, 0.0005, 0.0554], ["Si", 0.1665, 0.1669, 0.0556], ["Si", 0.333, 0.5, 0.0547], ["Si", 0.5009, 0.834, 0.0544], ["Si", 0.4997, 0.3339, 0.0554], ["Si", 0.6665, 0.6674, 0.0549], ["Si", 0.8328, 0.0001, 0.0547], ["Si", 0.6666, 0.167, 0.055], ["Si", 0.8327, 0.4995, 0.055], ["Si", 0.9995, 0.8327, 0.0561], ["Si", 0.9995, 0.3335, 0.055], ["C", 0.1667, 0.5, 0.0691], ["C", 0.3333, 0.8333, 0.0691], ["C", 0.1667, 1.0, 0.0691], ["C", 0.3333, 0.3333, 0.0691], ["C", 0.5, 0.6667, 0.0691], ["C", 0.5, 0.1667, 0.0691], ["C", 0.6667, 0.5, 0.0691], ["C", 0.8333, 0.8333, 0.0691], ["C", 0.6667, 1.0, 0.0691], ["C", 0.8333, 0.3333, 0.0691], ["C", 0.0, 0.6667, 0.0691], ["C", 0.0, 0.1667, 0.0691], ["Si", 0.1667, 0.5, 0.1108], ["Si", 0.3333, 0.8333, 0.1108], ["Si", 0.1667, 1.0, 0.1108], ["Si", 0.3333, 0.3333, 0.1108], ["Si", 0.5, 0.6667, 0.1108], ["Si", 0.5, 0.1667, 0.1108], ["Si", 0.6667, 0.5, 0.1108], ["Si", 0.8333, 0.8333, 0.1108], ["Si", 0.6667, 1.0, 0.1108], ["Si", 0.8333, 0.3333, 0.1108], ["Si", 0.0, 0.6667, 0.1108], ["Si", 0.0, 0.1667, 0.1108], ["C", 0.1667, 0.6667, 0.1247], ["C", 0.3333, 0.0, 0.1247], ["C", 0.1667, 0.1667, 0.1247], ["C", 0.3333, 0.5, 0.1247], ["C", 0.5, 0.8333, 0.1247], ["C", 0.5, 0.3333, 0.1247], ["C", 0.6667, 0.6667, 0.1247], ["C", 0.8333, 0.0, 0.1247], ["C", 0.6667, 0.1667, 0.1247], ["C", 0.8333, 0.5, 0.1247], ["C", 0.0, 0.8333, 0.1247], ["C", 0.0, 0.3333, 0.1247], ["Si", 0.1667, 0.6667, 0.1662], ["Si", 0.3333, 0.0, 0.1662], ["Si", 0.1667, 0.1667, 0.1662], ["Si", 0.3333, 0.5, 0.1662], ["Si", 0.5, 0.8333, 0.1662], ["Si", 0.5, 0.3333, 0.1662], ["Si", 0.6667, 0.6667, 0.1662], ["Si", 0.8333, 0.0, 0.1662], ["Si", 0.6667, 0.1667, 0.1662], ["Si", 0.8333, 0.5, 0.1662], ["Si", 0.0, 0.8333, 0.1662], ["Si", 0.0, 0.3333, 0.1662], ["C", 1.0, 0.5, 0.18], ["C", 0.1667, 0.8333, 0.18], ["C", 0.0, 0.0, 0.18], ["C", 0.1667, 0.3333, 0.18], ["C", 0.3333, 0.6667, 0.18], ["C", 0.3333, 0.1667, 0.18], ["C", 0.5, 0.5, 0.18], ["C", 0.6667, 0.8333, 0.18], ["C", 0.5, 1.0, 0.18], ["C", 0.6667, 0.3333, 0.18], ["C", 0.8333, 0.6667, 0.18], ["C", 0.8333, 0.1667, 0.18], ["Si", 1.0, 0.5, 0.2216], ["Si", 0.1667, 0.8333, 0.2216], ["Si", 0.0, 0.0, 0.2216], ["Si", 0.1667, 0.3333, 0.2216], ["Si", 0.3333, 0.6667, 0.2216], ["Si", 0.3333, 0.1667, 0.2216], ["Si", 0.5, 0.5, 0.2216], ["Si", 0.6667, 0.8333, 0.2216], ["Si", 0.5, 1.0, 0.2216], ["Si", 0.6667, 0.3333, 0.2216], ["Si", 0.8333, 0.6667, 0.2216], ["Si", 0.8333, 0.1667, 0.2216], ["C", 0.1667, 0.6667, 0.2355], ["C", 0.3333, 0.0, 0.2355], ["C", 0.1667, 0.1667, 0.2355], ["C", 0.3333, 0.5, 0.2355], ["C", 0.5, 0.8333, 0.2355], ["C", 0.5, 0.3333, 0.2355], ["C", 0.6667, 0.6667, 0.2355], ["C", 0.8333, 0.0, 0.2355], ["C", 0.6667, 0.1667, 0.2355], ["C", 0.8333, 0.5, 0.2355], ["C", 0.0, 0.8333, 0.2355], ["C", 0.0, 0.3333, 0.2355], ["H", 0.1667, 0.6667, 0.259], ["H", 0.3333, 0.0, 0.259], ["H", 0.1667, 0.1667, 0.259], ["H", 0.3333, 0.5, 0.259], ["H", 0.5, 0.8333, 0.259], ["H", 0.5, 0.3333, 0.259], ["H", 0.6667, 0.6667, 0.259], ["H", 0.8333, 0.0, 0.259], ["H", 0.6667, 0.1667, 0.259], ["H", 0.8333, 0.5, 0.259], ["H", 0.0, 0.8333, 0.259], ["H", 0.0, 0.3333, 0.259], ["O", 0.8494, 0.3257, 0.7867], ["La", 0.0489, 0.8424, 0.8165], ["La", 0.7181, 0.2428, 0.9266], ["O", 0.5828, 0.7149, 0.8993], ["Hf", 0.4765, 0.9052, 0.7415], ["Hf", 0.8468, 0.1203, 0.7911], ["N", 0.6702, 0.8312, 0.9592], ["Hf", 0.1395, 0.7421, 0.7414], ["O", 0.0128, 0.9855, 0.9657], ["O", 0.0791, 0.6074, 0.8359], ["O", 0.6014, 0.9807, 0.7813], ["La", 0.9392, 0.8246, 0.6678], ["O", 0.7696, 0.4054, 0.8559], ["O", 0.6114, 0.3425, 0.7565], ["O", 0.2979, 0.6323, 0.8874], ["O", 0.8407, 0.1603, 0.637], ["O", 0.8805, 0.1349, 0.746], ["O", 0.469, 0.1758, 0.9078], ["O", 0.2688, 0.8726, 0.9074], ["N", 0.3258, 0.1621, 0.6433], ["La", 0.5359, 0.5021, 0.7348], ["O", 0.5128, 0.506, 0.9634], ["O", 0.6697, 0.6193, 0.7807], ["La", 0.4172, 0.5043, 0.8709], ["O", 0.0693, 0.8285, 0.71], ["O", 0.8253, 0.9696, 0.6893], ["O", 0.6804, 0.8303, 0.6381], ["La", 0.9475, 0.09, 0.9301], ["O", 0.329, 0.7893, 0.7079], ["Hf", 0.684, 0.6749, 0.9345], ["O", 0.3338, 0.3048, 0.7554], ["O", 0.3284, 0.2385, 0.8556], ["Hf", 0.8111, 0.581, 0.8812], ["N", 0.2719, 0.9191, 0.8491], ["O", 0.8375, 0.674, 0.9641], ["O", 0.989, 0.4933, 0.6391], ["O", 0.1555, 0.8329, 0.6428], ["N", 0.1436, 0.1646, 0.6959], ["La", 0.5169, 0.0103, 0.8276], ["La", 0.1417, 0.5464, 0.6761], ["La", 0.6854, 0.1776, 0.6681], ["O", 0.2161, 0.0801, 0.7961], ["O", 0.9434, 0.2957, 0.692], ["La", 0.1637, 0.4837, 0.9319], ["O", 0.3006, 0.7698, 0.7702], ["O", 0.7155, 0.0285, 0.9011], ["O", 0.1418, 0.3073, 0.964], ["O", 0.8598, 0.7807, 0.9069], ["O", 0.8318, 0.1749, 0.9634], ["O", 0.0655, 0.2523, 0.7924], ["Hf", 0.6479, 0.4888, 0.6636], ["O", 0.5176, 0.2041, 0.8066], ["O", 0.8202, 0.64, 0.6367], ["La", 0.0712, 0.8274, 0.9372], ["O", 0.9972, 0.0171, 0.6373], ["O", 0.1916, 0.3964, 0.8407], ["La", 0.8506, 0.9004, 0.7352], ["O", 0.8214, 0.9185, 0.787], ["La", 0.7661, 0.8914, 0.8643], ["Hf", 0.3266, 0.3174, 0.6698], ["O", 0.6431, 0.3331, 0.9638], ["Hf", 0.1768, 0.2047, 0.8251], ["La", 0.5278, 0.7375, 0.6747], ["Hf", 0.59, 0.7501, 0.7894], ["La", 0.1408, 0.3085, 0.7345], ["O", 0.7111, 0.6559, 0.6947], ["Hf", 0.2923, 0.0675, 0.8828], ["O", 0.3301, 0.6753, 0.963], ["N", 0.6413, 0.4825, 0.9092], ["Hf", 0.1922, 0.7264, 0.8726], ["O", 0.8121, 0.6914, 0.845], ["O", 0.0155, 0.0344, 0.8421], ["O", 0.3253, 0.3815, 0.9126], ["O", 0.3338, 0.1773, 0.9644], ["O", 0.7798, 0.1119, 0.834], ["N", 0.5113, 0.3372, 0.6925], ["O", 0.3427, 0.004, 0.7433], ["La", 0.1745, 0.5366, 0.796], ["O", 0.5649, 0.7937, 0.8317], ["La", 0.9482, 0.3424, 0.8566], ["La", 0.3105, 0.0031, 0.6813], ["O", 0.0034, 0.511, 0.9631], ["Hf", 0.9821, 0.1505, 0.669], ["La", 0.4945, 0.8534, 0.9262], ["O", 0.0063, 0.622, 0.8967], ["La", 0.7203, 0.4479, 0.8047], ["O", 0.3256, 0.4864, 0.6995], ["O", 0.6009, 0.076, 0.715], ["O", 0.4977, 0.9943, 0.6421], ["O", 0.5115, 0.0149, 0.9625], ["O", 0.1262, 0.0336, 0.9066], ["O", 0.3938, 0.576, 0.7861], ["Hf", 0.3978, 0.1718, 0.7696], ["O", 0.3326, 0.6665, 0.6411], ["O", 0.5881, 0.7865, 0.7408], ["N", 0.4918, 0.502, 0.6428], ["O", 0.9609, 0.3059, 0.905], ["Hf", 0.4568, 0.3303, 0.9342], ["O", 0.1581, 0.329, 0.6417], ["La", 0.8023, 0.3099, 0.7371], ["O", 0.0642, 0.529, 0.7343], ["O", 0.0018, 0.7094, 0.7736], ["O", 0.6742, 0.3441, 0.6377]]}, "structure_after_r2scan": {"lattice_angstrom": [[9.228, 5.328, 0.0], [-9.228, 5.328, 0.0], [0.0, 0.0, 45.444]], "sites_fractional": [["Si", 0.9986, 0.4987, 0.6035], ["Si", 0.1664, 0.8324, 0.6044], ["Si", 0.0002, 0.0024, 0.6016], ["Si", 0.1659, 0.3313, 0.6044], ["Si", 0.3334, 0.6662, 0.6047], ["Si", 0.3321, 0.163, 0.6055], ["Si", 0.4986, 0.4993, 0.6045], ["Si", 0.6688, 0.8323, 0.6025], ["Si", 0.4989, 0.9971, 0.6044], ["Si", 0.6678, 0.3339, 0.601], ["Si", 0.8307, 0.6619, 0.6005], ["Si", 0.8358, 0.1648, 0.6013], ["C", 0.1668, 0.6662, 0.5903], ["C", 0.3334, 0.9979, 0.5903], ["C", 0.1683, 0.1676, 0.5895], ["C", 0.3319, 0.499, 0.5907], ["C", 0.4999, 0.8321, 0.5901], ["C", 0.4987, 0.3321, 0.5899], ["C", 0.6647, 0.6641, 0.5887], ["C", 0.8331, 0.9987, 0.588], ["C", 0.6662, 0.1644, 0.5898], ["C", 0.8345, 0.4982, 0.5878], ["C", 0.9997, 0.8329, 0.5898], ["C", 0.0016, 0.3334, 0.5895], ["Si", 0.167, 0.6668, 0.5483], ["Si", 0.3334, 0.9995, 0.5484], ["Si", 0.1674, 0.1674, 0.548], ["Si", 0.3329, 0.4996, 0.5484], ["Si", 0.4994, 0.833, 0.5482], ["Si", 0.4991, 0.3331, 0.5481], ["Si", 0.6655, 0.6657, 0.5475], ["Si", 0.8332, 0.9996, 0.5471], ["Si", 0.666, 0.1657, 0.5477], ["Si", 0.8337, 0.4996, 0.547], ["Si", 0.0004, 0.8335, 0.5477], ["Si", 0.0009, 0.3336, 0.5478], ["C", 0.1667, 0.5, 0.5339], ["C", 0.3333, 0.8333, 0.5339], ["C", 0.1667, 1.0, 0.5339], ["C", 0.3333, 0.3333, 0.5339], ["C", 0.5, 0.6667, 0.5339], ["C", 0.5, 0.1667, 0.5339], ["C", 0.6667, 0.5, 0.5339], ["C", 0.8333, 0.8333, 0.5339], ["C", 0.6667, 1.0, 0.5339], ["C", 0.8333, 0.3333, 0.5339], ["C", 0.0, 0.6667, 0.5339], ["C", 0.0, 0.1667, 0.5339], ["Si", 0.1667, 0.5, 0.4922], ["Si", 0.3333, 0.8333, 0.4922], ["Si", 0.1667, 1.0, 0.4922], ["Si", 0.3333, 0.3333, 0.4922], ["Si", 0.5, 0.6667, 0.4922], ["Si", 0.5, 0.1667, 0.4922], ["Si", 0.6667, 0.5, 0.4922], ["Si", 0.8333, 0.8333, 0.4922], ["Si", 0.6667, 1.0, 0.4922], ["Si", 0.8333, 0.3333, 0.4922], ["Si", 0.0, 0.6667, 0.4922], ["Si", 0.0, 0.1667, 0.4922], ["C", 0.1667, 0.6667, 0.4783], ["C", 0.3333, 0.0, 0.4783], ["C", 0.1667, 0.1667, 0.4783], ["C", 0.3333, 0.5, 0.4783], ["C", 0.5, 0.8333, 0.4783], ["C", 0.5, 0.3333, 0.4783], ["C", 0.6667, 0.6667, 0.4783], ["C", 0.8333, 0.0, 0.4783], ["C", 0.6667, 0.1667, 0.4783], ["C", 0.8333, 0.5, 0.4783], ["C", 0.0, 0.8333, 0.4783], ["C", 0.0, 0.3333, 0.4783], ["Si", 0.1667, 0.6667, 0.4368], ["Si", 0.3333, 0.0, 0.4368], ["Si", 0.1667, 0.1667, 0.4368], ["Si", 0.3333, 0.5, 0.4368], ["Si", 0.5, 0.8333, 0.4368], ["Si", 0.5, 0.3333, 0.4368], ["Si", 0.6667, 0.6667, 0.4368], ["Si", 0.8333, 0.0, 0.4368], ["Si", 0.6667, 0.1667, 0.4368], ["Si", 0.8333, 0.5, 0.4368], ["Si", 0.0, 0.8333, 0.4368], ["Si", 0.0, 0.3333, 0.4368], ["C", 1.0, 0.5, 0.4231], ["C", 0.1667, 0.8333, 0.4231], ["C", 0.0, 0.0, 0.4231], ["C", 0.1667, 0.3333, 0.4231], ["C", 0.3333, 0.6667, 0.4231], ["C", 0.3333, 0.1667, 0.4231], ["C", 0.5, 0.5, 0.4231], ["C", 0.6667, 0.8333, 0.4231], ["C", 0.5, 1.0, 0.4231], ["C", 0.6667, 0.3333, 0.4231], ["C", 0.8333, 0.6667, 0.4231], ["C", 0.8333, 0.1667, 0.4231], ["Si", 1.0, 0.5, 0.3814], ["Si", 0.1667, 0.8333, 0.3814], ["Si", 0.0, 0.0, 0.3814], ["Si", 0.1667, 0.3333, 0.3814], ["Si", 0.3333, 0.6667, 0.3814], ["Si", 0.3333, 0.1667, 0.3814], ["Si", 0.5, 0.5, 0.3814], ["Si", 0.6667, 0.8333, 0.3814], ["Si", 0.5, 1.0, 0.3814], ["Si", 0.6667, 0.3333, 0.3814], ["Si", 0.8333, 0.6667, 0.3814], ["Si", 0.8333, 0.1667, 0.3814], ["C", 0.1667, 0.6667, 0.3675], ["C", 0.3333, 0.0, 0.3675], ["C", 0.1667, 0.1667, 0.3675], ["C", 0.3333, 0.5, 0.3675], ["C", 0.5, 0.8333, 0.3675], ["C", 0.5, 0.3333, 0.3675], ["C", 0.6667, 0.6667, 0.3675], ["C", 0.8333, 0.0, 0.3675], ["C", 0.6667, 0.1667, 0.3675], ["C", 0.8333, 0.5, 0.3675], ["C", 0.0, 0.8333, 0.3675], ["C", 0.0, 0.3333, 0.3675], ["H", 0.1667, 0.6667, 0.344], ["H", 0.3333, 0.0, 0.344], ["H", 0.1667, 0.1667, 0.344], ["H", 0.3333, 0.5, 0.344], ["H", 0.5, 0.8333, 0.344], ["H", 0.5, 0.3333, 0.344], ["H", 0.6667, 0.6667, 0.344], ["H", 0.8333, 0.0, 0.344], ["H", 0.6667, 0.1667, 0.344], ["H", 0.8333, 0.5, 0.344], ["H", 0.0, 0.8333, 0.344], ["H", 0.0, 0.3333, 0.344], ["Si", 0.9969, 0.5002, 0.9985], ["Si", 0.1686, 0.8339, 0.0095], ["Si", 0.0024, 0.9999, 0.0008], ["Si", 0.1607, 0.3284, 0.9994], ["Si", 0.3367, 0.6712, 0.9989], ["Si", 0.3314, 0.1703, 0.9998], ["Si", 0.5014, 0.5022, 0.9997], ["Si", 0.6683, 0.8355, 0.9966], ["Si", 0.5046, 0.0035, 0.9983], ["Si", 0.6611, 0.3328, 0.9992], ["Si", 0.8302, 0.6637, 0.9998], ["Si", 0.8328, 0.1696, 0.9991], ["C", 0.1668, 0.6656, 0.0138], ["C", 0.3356, 0.0031, 0.0132], ["C", 0.1658, 0.1663, 0.0145], ["C", 0.3316, 0.5001, 0.0121], ["C", 0.5019, 0.8359, 0.0128], ["C", 0.498, 0.3347, 0.0141], ["C", 0.667, 0.6687, 0.0134], ["C", 0.8345, 0.0016, 0.0126], ["C", 0.6665, 0.1689, 0.0134], ["C", 0.831, 0.4987, 0.0131], ["C", 0.9987, 0.8307, 0.0145], ["C", 0.9988, 0.3355, 0.0135], ["Si", 0.1666, 0.6653, 0.0561], ["Si", 0.3348, 0.0013, 0.056], ["Si", 0.1665, 0.1675, 0.0554], ["Si", 0.3334, 0.5, 0.0545], ["Si", 0.5014, 0.8339, 0.0545], ["Si", 0.4997, 0.3341, 0.0552], ["Si", 0.6662, 0.6667, 0.0548], ["Si", 0.8331, 0.0006, 0.0545], ["Si", 0.6671, 0.167, 0.0548], ["Si", 0.832, 0.4986, 0.0548], ["Si", 0.9988, 0.8325, 0.0566], ["Si", 0.9991, 0.3333, 0.0549], ["C", 0.1667, 0.5, 0.0691], ["C", 0.3333, 0.8333, 0.0691], ["C", 0.1667, 1.0, 0.0691], ["C", 0.3333, 0.3333, 0.0691], ["C", 0.5, 0.6667, 0.0691], ["C", 0.5, 0.1667, 0.0691], ["C", 0.6667, 0.5, 0.0691], ["C", 0.8333, 0.8333, 0.0691], ["C", 0.6667, 1.0, 0.0691], ["C", 0.8333, 0.3333, 0.0691], ["C", 0.0, 0.6667, 0.0691], ["C", 0.0, 0.1667, 0.0691], ["Si", 0.1667, 0.5, 0.1108], ["Si", 0.3333, 0.8333, 0.1108], ["Si", 0.1667, 1.0, 0.1108], ["Si", 0.3333, 0.3333, 0.1108], ["Si", 0.5, 0.6667, 0.1108], ["Si", 0.5, 0.1667, 0.1108], ["Si", 0.6667, 0.5, 0.1108], ["Si", 0.8333, 0.8333, 0.1108], ["Si", 0.6667, 1.0, 0.1108], ["Si", 0.8333, 0.3333, 0.1108], ["Si", 0.0, 0.6667, 0.1108], ["Si", 0.0, 0.1667, 0.1108], ["C", 0.1667, 0.6667, 0.1247], ["C", 0.3333, 0.0, 0.1247], ["C", 0.1667, 0.1667, 0.1247], ["C", 0.3333, 0.5, 0.1247], ["C", 0.5, 0.8333, 0.1247], ["C", 0.5, 0.3333, 0.1247], ["C", 0.6667, 0.6667, 0.1247], ["C", 0.8333, 0.0, 0.1247], ["C", 0.6667, 0.1667, 0.1247], ["C", 0.8333, 0.5, 0.1247], ["C", 0.0, 0.8333, 0.1247], ["C", 0.0, 0.3333, 0.1247], ["Si", 0.1667, 0.6667, 0.1662], ["Si", 0.3333, 0.0, 0.1662], ["Si", 0.1667, 0.1667, 0.1662], ["Si", 0.3333, 0.5, 0.1662], ["Si", 0.5, 0.8333, 0.1662], ["Si", 0.5, 0.3333, 0.1662], ["Si", 0.6667, 0.6667, 0.1662], ["Si", 0.8333, 0.0, 0.1662], ["Si", 0.6667, 0.1667, 0.1662], ["Si", 0.8333, 0.5, 0.1662], ["Si", 0.0, 0.8333, 0.1662], ["Si", 0.0, 0.3333, 0.1662], ["C", 1.0, 0.5, 0.18], ["C", 0.1667, 0.8333, 0.18], ["C", 0.0, 0.0, 0.18], ["C", 0.1667, 0.3333, 0.18], ["C", 0.3333, 0.6667, 0.18], ["C", 0.3333, 0.1667, 0.18], ["C", 0.5, 0.5, 0.18], ["C", 0.6667, 0.8333, 0.18], ["C", 0.5, 1.0, 0.18], ["C", 0.6667, 0.3333, 0.18], ["C", 0.8333, 0.6667, 0.18], ["C", 0.8333, 0.1667, 0.18], ["Si", 1.0, 0.5, 0.2216], ["Si", 0.1667, 0.8333, 0.2216], ["Si", 0.0, 0.0, 0.2216], ["Si", 0.1667, 0.3333, 0.2216], ["Si", 0.3333, 0.6667, 0.2216], ["Si", 0.3333, 0.1667, 0.2216], ["Si", 0.5, 0.5, 0.2216], ["Si", 0.6667, 0.8333, 0.2216], ["Si", 0.5, 1.0, 0.2216], ["Si", 0.6667, 0.3333, 0.2216], ["Si", 0.8333, 0.6667, 0.2216], ["Si", 0.8333, 0.1667, 0.2216], ["C", 0.1667, 0.6667, 0.2355], ["C", 0.3333, 0.0, 0.2355], ["C", 0.1667, 0.1667, 0.2355], ["C", 0.3333, 0.5, 0.2355], ["C", 0.5, 0.8333, 0.2355], ["C", 0.5, 0.3333, 0.2355], ["C", 0.6667, 0.6667, 0.2355], ["C", 0.8333, 0.0, 0.2355], ["C", 0.6667, 0.1667, 0.2355], ["C", 0.8333, 0.5, 0.2355], ["C", 0.0, 0.8333, 0.2355], ["C", 0.0, 0.3333, 0.2355], ["H", 0.1667, 0.6667, 0.259], ["H", 0.3333, 0.0, 0.259], ["H", 0.1667, 0.1667, 0.259], ["H", 0.3333, 0.5, 0.259], ["H", 0.5, 0.8333, 0.259], ["H", 0.5, 0.3333, 0.259], ["H", 0.6667, 0.6667, 0.259], ["H", 0.8333, 0.0, 0.259], ["H", 0.6667, 0.1667, 0.259], ["H", 0.8333, 0.5, 0.259], ["H", 0.0, 0.8333, 0.259], ["H", 0.0, 0.3333, 0.259], ["O", 0.8468, 0.3147, 0.7897], ["La", 0.0337, 0.8428, 0.8135], ["La", 0.726, 0.2495, 0.9256], ["O", 0.5828, 0.7179, 0.8999], ["Hf", 0.4972, 0.9027, 0.7415], ["Hf", 0.8519, 0.1123, 0.793], ["N", 0.6696, 0.831, 0.9592], ["Hf", 0.1619, 0.7561, 0.7412], ["O", 0.0152, 0.9834, 0.9656], ["O", 0.0798, 0.6026, 0.8342], ["O", 0.6218, 0.9843, 0.7803], ["La", 0.9515, 0.8207, 0.6682], ["O", 0.7743, 0.3999, 0.8584], ["O", 0.6106, 0.3249, 0.7567], ["O", 0.2951, 0.6314, 0.8863], ["O", 0.844, 0.1608, 0.6375], ["O", 0.8921, 0.132, 0.7479], ["O", 0.4735, 0.1743, 0.9077], ["O", 0.2698, 0.871, 0.9067], ["N", 0.3265, 0.1578, 0.6427], ["La", 0.5465, 0.4934, 0.7352], ["O", 0.5139, 0.505, 0.9632], ["O", 0.6822, 0.6023, 0.7834], ["La", 0.4216, 0.5046, 0.8716], ["O", 0.1026, 0.7761, 0.7002], ["O", 0.8341, 0.9642, 0.6897], ["O", 0.6771, 0.8318, 0.638], ["La", 0.9536, 0.0943, 0.9304], ["O", 0.3663, 0.7835, 0.7078], ["Hf", 0.683, 0.6751, 0.9351], ["O", 0.3398, 0.2949, 0.754], ["O", 0.3382, 0.2389, 0.8551], ["Hf", 0.8102, 0.5805, 0.8812], ["N", 0.2656, 0.9147, 0.848], ["O", 0.8382, 0.6734, 0.9639], ["O", 0.9942, 0.4966, 0.6394], ["O", 0.1605, 0.8321, 0.6408], ["N", 0.1453, 0.158, 0.6962], ["La", 0.4998, 0.9771, 0.8244], ["La", 0.1483, 0.559, 0.676], ["La", 0.6923, 0.1809, 0.6686], ["O", 0.2146, 0.0778, 0.7948], ["O", 0.9531, 0.3002, 0.6931], ["La", 0.1691, 0.4872, 0.9317], ["O", 0.3189, 0.7861, 0.7732], ["O", 0.7222, 0.0318, 0.9017], ["O", 0.1412, 0.3082, 0.9638], ["O", 0.86, 0.7803, 0.9072], ["O", 0.8319, 0.1755, 0.9631], ["O", 0.0717, 0.2544, 0.7934], ["Hf", 0.6542, 0.4862, 0.6634], ["O", 0.5054, 0.1786, 0.8056], ["O", 0.8217, 0.644, 0.6366], ["La", 0.0668, 0.8243, 0.9357], ["O", 0.9971, 0.0115, 0.6377], ["O", 0.2055, 0.4001, 0.84], ["La", 0.8728, 0.9055, 0.7367], ["O", 0.833, 0.9101, 0.7891], ["La", 0.7637, 0.8888, 0.8648], ["Hf", 0.3302, 0.3123, 0.6698], ["O", 0.6435, 0.3315, 0.9634], ["Hf", 0.1856, 0.2045, 0.8249], ["La", 0.5372, 0.7319, 0.6758], ["Hf", 0.6043, 0.7341, 0.7892], ["La", 0.1513, 0.3121, 0.7345], ["O", 0.7233, 0.6487, 0.695], ["Hf", 0.2968, 0.0649, 0.8825], ["O", 0.3296, 0.6787, 0.963], ["N", 0.638, 0.4828, 0.9084], ["Hf", 0.187, 0.7227, 0.8716], ["O", 0.8056, 0.6885, 0.8457], ["O", 0.0166, 0.0396, 0.8412], ["O", 0.3246, 0.3783, 0.913], ["O", 0.3328, 0.1751, 0.9643], ["O", 0.7723, 0.0983, 0.8348], ["N", 0.5175, 0.3312, 0.6916], ["O", 0.3425, 0.9912, 0.7396], ["La", 0.1923, 0.5368, 0.7955], ["O", 0.5581, 0.771, 0.8304], ["La", 0.9525, 0.3362, 0.8555], ["La", 0.3246, 0.9943, 0.6776], ["O", 0.0073, 0.5156, 0.9629], ["Hf", 0.9851, 0.1472, 0.6695], ["La", 0.4971, 0.8588, 0.9266], ["O", 0.0061, 0.624, 0.8969], ["La", 0.7023, 0.4118, 0.8076], ["O", 0.3317, 0.4806, 0.6994], ["O", 0.617, 0.0772, 0.7163], ["O", 0.5038, 1.0, 0.6414], ["O", 0.509, 0.0138, 0.9628], ["O", 0.1283, 0.0316, 0.9056], ["O", 0.407, 0.5703, 0.7797], ["Hf", 0.3942, 0.1558, 0.7675], ["O", 0.3354, 0.6673, 0.6413], ["O", 0.611, 0.7851, 0.742], ["N", 0.4963, 0.4986, 0.6432], ["O", 0.9688, 0.3101, 0.9043], ["Hf", 0.4576, 0.3272, 0.9342], ["O", 0.1617, 0.3246, 0.6418], ["La", 0.8104, 0.3029, 0.7393], ["O", 0.0799, 0.5359, 0.7431], ["O", 0.022, 0.7892, 0.7628], ["O", 0.6794, 0.3432, 0.6374]]}, "definitions": "The barrier for holes is the channel's valence edge less the insulator's, and that for electrons is the insulator's conduction edge less the channel's. By our own rule, the glass's valence edge passes over one filled level for every 20 anions, which in oxides usually puts it 0.2 to 0.7 eV under the highest, and with nitrogen can put it further. Its conduction edge passes over up to as many empty levels that are spread over fewer than ten atoms.", "run_times": ["r²SCAN and HSE06 on the channel's crystal (8 atoms): 8 s on 16 vCPUs (Intel Xeon).", "melt, quench and vibrations of the glass with PET-MAD, 6 runs (97 atoms): 1,845 to 2,354 s each on 4 vCPUs (AMD EPYC).", "r²SCAN relaxation of the glass in the DFT code, 6 runs (97 atoms): 405 to 953 s each on 16 vCPUs (AMD EPYC, Intel Xeon).", "levels of the glass in the DFT code, once with HSE06 and twice with dielectric-dependent PBE0, 6 runs (97 atoms): 450 to 757 s each on 16 vCPUs (AMD EPYC, Intel Xeon).", "melt and quench of the insulator on the channel with PET-MAD, 10 runs (271 atoms): 576 to 1,571 s each on 16 vCPUs (AMD EPYC, Intel Xeon).", "r²SCAN relaxation of the stack in the DFT code, 10 runs (367 atoms): 285 to 672 s each on 16 vCPUs (AMD EPYC, Intel Xeon)."]}